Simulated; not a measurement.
{"formula": "Ti2FeIrSb2", "space_group": "R3m", "property": "electric field gradients and quadrupole couplings", "method": {"name": "r²SCAN", "program": "dft", "known_error": "These runs use the DFT code's usual PAW data, as the ground state did."}, "notes": ["The gradients are for atoms at rest. Vzz is the tensor's principal value of largest size. A coupling is the size of eQVzz/h, for the isotope's tabulated quadrupole moment Q (Stone, IAEA, INDC(NDS)-0833, 2021). A site's number counts its element's sites in the structure's order.", "Spin–orbit coupling is left out, which can move the gradients at and beside Ir and Sb. In our tests it moved some heavy elements' by next to nothing, and Bi's in Bi₂Se₃ by over half.", "The gradients are those of the magnetic state, whose order, uneven filling of the orbitals or slight distortion can give a site a gradient or an asymmetry that the structure's symmetry forbids. Where it makes a site's atoms differ, the largest is given. An NQR line leaves out the hyperfine field of that order, which would split it.", "The remaining notes are on the crystal's structure and ground state.", "r²SCAN puts the magnetic metals Cr, Fe and Co too low in energy beside many of their compounds, so one that has been made can seem unstable, most of all where that element is among its competing phases.", "r²SCAN can give a metal moments that are too large, or that the real one lacks, and can choose the wrong order."], "caution": "The crystal's structure or ground state is in some doubt; see the notes after the results.", "structure": {"cell": {"a": 4.27, "c": 21.162}, "sites": [["Ti", "3a", 0, 0, 0], ["Ti", "3a", 0, 0, 0.4961], ["Fe", "3a", 0, 0, 0.1236], ["Ir", "3a", 0, 0, 0.6242], ["Sb", "3a", 0, 0, 0.2438], ["Sb", "3a", 0, 0, 0.7505]], "relaxed_in": "r²SCAN", "starting_structure": "a calculated one, made by putting other elements into a structure from the Materials Project or the Crystallography Open Database and relaxing it with the learned potential PET-OMat"}, "values": {"sites": {"Ti1": {"Vzz_1e21_V_per_m2": 0.53, "asymmetry": 0.0, "isotope": "49Ti", "quadrupole_coupling_size_MHz": 3.15, "highest_NQR_line_MHz": 0.676}, "Ti2": {"Vzz_1e21_V_per_m2": -0.62, "asymmetry": 0.0, "isotope": "49Ti", "quadrupole_coupling_size_MHz": 3.7, "highest_NQR_line_MHz": 0.794}, "Fe": {"Vzz_1e21_V_per_m2": -0.38, "asymmetry": 0.0}, "Ir": {"Vzz_1e21_V_per_m2": -2.19, "asymmetry": 0.0, "Vzz_axis": "along c (along its bonds to Sb and Ti)", "isotope": "191Ir", "quadrupole_coupling_size_MHz": 43.1, "highest_NQR_line_MHz": 21.6}, "Sb1": {"Vzz_1e21_V_per_m2": -5.45, "asymmetry": 0.0, "isotope": "121Sb", "quadrupole_coupling_size_MHz": 71.6, "highest_NQR_line_MHz": 21.5}, "Sb2": {"Vzz_1e21_V_per_m2": 3.37, "asymmetry": 0.0, "isotope": "121Sb", "quadrupole_coupling_size_MHz": 44.2, "highest_NQR_line_MHz": 13.3}}}, "ground_state": {"method": "r²SCAN", "program": "dft", "energy_above_hull_meV_per_atom": 34, "magnetic_order": "ferrimagnetic", "kind_of_order_is_decided_in_this_method": false}, "notes_on_the_results": {"notes": ["By Löwdin's projections in the DFT code, Ir's d orbitals hold 8.19 electrons, and dxy + dx²−y² − (dxz + dyz)/2 − dz² is −0.01, with z along the axis of Vzz. These counts move charge from anions to cations, so they compare only between sites with like neighbours, and to about 0.03 electron. A positive imbalance makes Vzz more positive, but uneven p orbitals, which aren't counted, often outweigh it.", "The gradient at Ir is less sure than the known error says.", "At Ti1, Ti2, Fe, Sb1 and Sb2, a coarser mesh of k-points may change the gradient by up to a quarter, or by 0.04 × 10²¹ V/m² where it is small.", "The remaining notes are on the crystal's structure and ground state.", "The magnetic order is undecided, since the lowest states are too close to rank with confidence."]}, "run_times": {"this_property": ["r²SCAN single point with electric field gradients (6 atoms, 4,000 k-points, spin-polarised): 57 s on 16 vCPUs (Intel Xeon).", "r²SCAN single point with electric field gradients on a coarser k-mesh as a check (6 atoms, 1,728 k-points, spin-polarised): 3.8 min on 4 vCPUs (Intel Xeon).", "r²SCAN single point (6 atoms, 864 k-points, spin-polarised): 1.9 min on 4 vCPUs (AMD EPYC).", "Together these used 38 vCPU-minutes."]}}